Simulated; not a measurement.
{"formula": "Zr3Ni3Sb4", "space_group": "I-43d", "property": "Seebeck coefficient against doping and temperature", "of": {"carriers": "electrons"}, "method": {"name": "Boltzmann equation at a constant relaxation time, on HSE06's bands with spin–orbit coupling, as our own script fitted them to its levels and r²SCAN's", "program": "The DFT code and BoltzTraP2 26.3.1", "known_error": "In our tests on 16 doped crystals with gaps under 1 eV in r²SCAN, it missed 66 measured coefficients by 20 μV/K in the median, and nine in ten by under 70."}, "notes": ["BoltzTraP2 interpolated the bands from 84 k-points that symmetry leaves distinct, and misses further points near the edges by about 2 meV.", "In an intermetallic compound of a transition metal, HSE06 can make the gap far too wide.", "The undoped values hang on the gap, and the coefficient above all on the assumption that electrons and holes have the same relaxation time. At 300 K they hold only for a perfect crystal, since a real one's defects can outnumber so few carriers. At 300 K the coefficient can be tens of μV/K off, since the sums count no state over 18 kT from the Fermi level.", "Each mass is that of one parabolic band with as many electrons and the same conductivity or Seebeck coefficient. Those are of the electrons alone, and count the undoped crystal's own among them.", "While one sign of carrier conducts, the coefficient depends on how the relaxation time changes with energy, and not on its length. The second set of values has scattering in proportion to the density of states, which in doped crystals missed measurements by more, nearly always falling short, and sometimes had the wrong sign.", "The highest power factor is sought among the dopings of 10¹⁷ to 10²¹ per cm³ that give the coefficient the carriers' own sign, and leave the Fermi level within 0.5 eV of the gap.", "Doping only moves the Fermi level in the static crystal's bands, which is crude at 10²¹ per cm³. Phonon drag and polarons are left out, and whether the crystal can be so doped or so heated isn't calculated."], "caution": "The crystal's structure or ground state is in some doubt; see the notes after the results.", "structure": {"cell": {"a": 9.093}, "sites": [["Zr", "12a", 0.375, 0, 0.25], ["Ni", "12b", 0.875, 0, 0.25], ["Sb", "16c", 0.0812, 0.0812, 0.0812]], "relaxed_in": "r²SCAN", "starting_structure": "a measured one from the Crystallography Open Database"}, "values": {"net_doping_per_cm3": [1e+18, 1e+19, 1e+20, 1e+21], "seebeck_coefficient_microvolt_per_K": {"300 K": [-424, -231, -79, -20], "600 K": [-398, -316, -140, -47], "900 K": [-178, -269, -189, -76]}, "seebeck_coefficient_with_scattering_by_density_of_states_microvolt_per_K": {"300 K": [-371, -183, -43, 26], "600 K": [-427, -261, -85, 33], "900 K": [-310, -276, -122, 23]}, "conductivity_over_relaxation_time_1e18_per_ohm_m_s": {"300 K": [0.074, 0.73, 6.6, 31], "600 K": [0.092, 0.66, 6.0, 30], "900 K": [0.55, 0.83, 5.2, 28]}, "undoped_seebeck_coefficient_microvolt_per_K": {"300 K": -344, "600 K": -217, "900 K": -159}, "undoped_seebeck_coefficient_with_scattering_by_density_of_states_microvolt_per_K": {"300 K": -881, "600 K": -464, "900 K": -313}, "undoped_conductivity_over_relaxation_time_1e18_per_ohm_m_s": {"300 K": 0.0001, "600 K": 0.055, "900 K": 0.53}, "undoped_carriers_of_each_sign_per_cm3": {"300 K": 950000000000000.0, "600 K": 6.1e+17, "900 K": 7.1e+18}, "fermi_level_above_the_conduction_band_bottom_eV": {"300 K": [-0.06, 0.0, 0.12, 0.42], "600 K": [-0.17, -0.06, 0.1, 0.4], "900 K": [-0.17, -0.12, 0.06, 0.36]}, "conductivity_mass_in_electron_masses": {"300 K": [0.38, 0.39, 0.42, 0.92], "600 K": [0.42, 0.43, 0.47, 0.95], "900 K": [0.5, 0.5, 0.55, 1.0]}, "seebeck_mass_in_electron_masses": {"300 K": [0.58, 0.58, 0.59, 0.66], "600 K": [0.59, 0.59, 0.6, 0.79], "900 K": [0.62, 0.62, 0.64, 0.88]}, "highest_power_factor_over_relaxation_time_1e10_W_per_m_K2_s": {"300 K": 4.8, "600 K": 12, "900 K": 19}, "doping_at_that_power_factor_per_cm3": {"300 K": 4e+19, "600 K": 9e+19, "900 K": 2e+20}, "seebeck_coefficient_at_that_power_factor_microvolt_per_K": {"300 K": -138, "600 K": -150, "900 K": -151}, "gap_of_these_bands_eV": 0.55}, "ground_state": {"method": "r²SCAN", "program": "dft", "energy_above_hull_meV_per_atom": 16, "magnetic_order": "none"}, "notes_on_the_results": {"notes": ["The bands are r²SCAN's, corrected by a fit to HSE06's own levels at 34 k-points. Near the edges the fit misses a point that is left out of it by about 5 meV, on average.", "The bands have a gap of 0.55 eV, against a gap of 0.50 eV in r²SCAN with spin–orbit coupling.", "Within 0.3 eV of their bottom, the conduction bands have minima at Γ (one valley, shared by 2 bands).", "The undoped crystal's own electrons and holes change the coefficient by 10 μV/K or more up to 10¹⁸ per cm³ at 600 K and up to 10¹⁹ at 900 K, and the second set's often at heavier doping and lower temperature too. Those values hang on the gap, and on giving electrons and holes the same relaxation time.", "The remaining notes are on the crystal's structure and ground state.", "Without spin–orbit coupling, a narrow gap in r²SCAN of a compound of Sb, Te, Hg or Tl can be too wide as well as too narrow."]}, "run_times": {"this_property": ["r²SCAN+SOC single point with band energies, 6 runs (20 atoms, 4×4×4 k-mesh): from 32 s (bands at 4 k-points) to 2.6 min (bands at 39 k-points) on 16 vCPUs (Intel Xeon), summing to 8.8 min.", "Gaussian-process model of a hybrid's correction to the bands, 3 runs: 1 to 2 s each on 4 vCPUs, summing to 4 s.", "HSE06+SOC single point with band energies, 5 runs (20 atoms, 3×3×3 k-mesh, bands at 6 k-points, light settings): 12 to 17 min each on 16 vCPUs (Intel Xeon), summing to 71 min.", "BoltzTraP2, band interpolation and Boltzmann transport (20 atoms, 34 bands, 84 irreducible k-points): 5 s on 4 vCPUs (AMD EPYC).", "BoltzTraP2, band interpolation and search for valleys (20 atoms, 34 bands, 84 irreducible k-points): 2 s on 4 vCPUs (AMD EPYC).", "Together these used 21 vCPU-hours."]}}